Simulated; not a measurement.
{"formula": "CaMg4Ir", "space_group": "Pmma", "property": "Bader charges", "method": {"name": "r²SCAN, with Bader's analysis of the density", "program": "our DFT code", "known_error": "In our tests on over 100 crystals, our DFT code's and VASP's mean charges of an element differed by 0.01 e in the median, and by about 0.3 e at most, in perchlorates, where our DFT code's match a calculation with all the electrons."}, "notes": ["Sites are numbered by element in the order of the structure's list, and are given only where an element's atoms differ by 0.05 e or more.", "A Bader charge is not an oxidation state: in a salt it's usually smaller, and in an alloy it also counts how the atoms share the space.", "Our own script averages the atoms' charges, and gives any maximum of the density on a bond between two like atoms of a non-metal or metalloid to those atoms.", "Electrons between the atoms, as in an electride, count as an atom's unless the density has a maximum there.", "The values leave out spin–orbit coupling."], "structure": {"cell": {"a": 8.743, "b": 4.234, "c": 7.487}, "sites": [["Ca", "2e", 0.25, 0, 0.4099], ["Mg", "2a", 0, 0, 0], ["Mg", "2f", 0.25, 0.5, 0.038], ["Mg", "4j", 0.0743, 0.5, 0.6998], ["Ir", "2e", 0.25, 0, 0.8061]], "relaxed_in": "r²SCAN", "starting_structure": "a calculated one from the Alexandria database"}, "values": {"mean_charges_e": {"Ca": 1.29, "Mg": 0.88, "Ir": -4.82}, "charges_of_unlike_sites_e": {"Mg1": 1.33, "Mg2": 0.69, "Mg3": 0.76}, "mean_basin_volumes_Å3": {"Ca": 17.3, "Mg": 15.4, "Ir": 59.5}}, "ground_state": {"method": "r²SCAN", "program": "our DFT code", "energy_above_hull_meV_per_atom": 20, "magnetic_order": "none"}, "run_times": {"this_property": ["Our DFT code, r²SCAN single point with Bader charges (12 atoms, 320 k-points): 13 s on 16 vCPUs (AMD EPYC)."]}}